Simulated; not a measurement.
{"formula": "CaGa4", "space_group": "I4/mmm", "property": "phonon-limited electrical resistivity", "method": {"name": "An attempt at harmonic phonons and their coupling to the electrons by linear response in r²SCAN, without spin–orbit coupling", "program": "dft", "known_error": "In our tests, several metals that have been made had an imaginary phonon in PBEsol, and of the 48 that didn't, three had one in r²SCAN."}, "structure": {"cell": {"a": 4.321, "c": 10.627}, "sites": [["Ca", "2a", 0, 0, 0], ["Ga", "4d", 0, 0.5, 0.25], ["Ga", "4e", 0, 0, 0.385]], "relaxed_in": "r²SCAN", "starting_structure": "a calculated one from the Materials Project"}, "values": {"resistivity_300K_microohm_cm": null}, "ground_state": {"method": "r²SCAN", "program": "dft", "energy_above_hull_meV_per_atom": 0, "magnetic_order": "none"}, "notes_on_the_results": {"notes": ["No value is given. In r²SCAN it has an imaginary harmonic phonon, of 2.7i meV at Γ. The crystal may distort, or be held by its atoms' own motion, or the functional may be wrong. A mode this small can also come from too few k-points. Over the two modes of that frequency, Ga has 100% of the atoms' mean square displacement. That displacement is 100% in the plane of a and b. Of the mean square motion between Ga and its nearest neighbours (Ga), 1% is along the bonds and the rest across them."]}, "run_times": {"this_property": ["r²SCAN single point, 2 runs (5 atoms): 8 s (128 k-points) and 11 s (864 k-points) on 4 vCPUs (Intel Xeon).", "r²SCAN relaxation (5 atoms, 400 k-points, 2 steps): 15 s on 4 vCPUs (Intel Xeon).", "r²SCAN DFPT electron–phonon coupling with its ground state, Boltzmann resistivity and Eliashberg equations, stopped early after an imaginary phonon (5 atoms, 432 k-points, 16-point q-mesh): 67 s on 16 vCPUs (AMD EPYC).", "Together these used 20 vCPU-minutes."]}}